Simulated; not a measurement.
{"formula": "MgCdO2", "space_group": "I-42d", "property": "large polarons", "method": {"name": "r²SCAN, by Fröhlich's model and Feynman's solution of it, from the band masses, the Born charges and the vibrations at Γ", "program": "dft", "known_error": "In our tests on six simple semiconductors and halides, the electrons' coupling lay within 20% of the value that follows from measurements in five (listed by Devreese, arXiv:cond-mat/0004497) and was half of it in CuCl (whose measured phonon we took from memory), and holes, edges of d or f bands and compounds of Pb, Bi or Po weren't tested."}, "notes": ["Masses are in electron masses, at the polar phonons' energy from each band edge, and α is the Fröhlich coupling. The model leaves out short-range forces, which can trap a carrier whatever its α.", "The remaining notes are on the crystal's structure and ground state.", "The gap of an oxide of Zn, Cd, In or tetravalent Sn in r²SCAN is often half the real one."], "caution": "The crystal's structure or ground state is in some doubt; see the notes after the results.", "values": {"electron_frohlich_coupling": 1.01, "electron_polaron_binding_meV": 65, "electron_polaron_mass_m_e": 0.34, "hole_frohlich_coupling": 3.36, "hole_polaron_binding_meV": 228, "hole_polaron_mass_m_e": null, "mean_longitudinal_polar_phonon_meV": 64}, "structure": {"cell": {"a": 4.856, "c": 9.39}, "sites": [["Mg", "4a", 0, 0, 0], ["Cd", "4b", 0, 0, 0.5], ["O", "8d", 0.2089, 0.25, 0.125]], "relaxed_in": "r²SCAN", "starting_structure": "a calculated one from the Alexandria database"}, "ground_state": {"method": "r²SCAN", "program": "dft", "energy_above_hull_meV_per_atom": 111, "magnetic_order": "none"}, "notes_on_the_results": {"notes": ["ε∞ is 3.88 and ε₀ is 7.74, and 1/ε∞ − 1/ε₀, as a mean over directions, is 0.129. The longitudinal polar modes that screen most lie between 28 and 77 meV.", "Electrons, at Γ: the conductivity mass is 0.29, and α uses ⟨√m⟩² = 0.28. Summed over the polar modes, α is 1.01, and with a mean phonon of 64 meV the length √(ħ/2mω) is 14.6 Å. The polaron is bound by 65.5 meV, and its mass is 0.34.", "Holes, at Γ: the conductivity mass is 3.1, and α uses ⟨√m⟩² = 3.2. Summed over the polar modes, α is 3.36, and with a mean phonon of 65 meV the length √(ħ/2mω) is 4.3 Å. The polaron is bound by 228 meV, and its mass is 7.1. With the band's anisotropy, the coupling adds to the polaron's mass, to first order, as α = 3.74 would in a round band. By direction and band, the masses run from about 0.41 to 7.8 or more, so one mass stands for them only roughly. So heavy a carrier, with so short a length, may really be a small polaron, which this model doesn't describe. Many carriers would lie further from the edge than the band was followed, so the conductivity mass and the polaron's mass are rough. The band is no ellipsoid, and by a rough estimate its warping could change the polaron's mass by over a fifth. So the polaron's mass counts as no value.", "Each band within 0.12 eV of an edge is calculated out to 0.4 Å⁻¹ from it, and interpolated smoothly between the calculated directions. The conductivity mass is from the carriers' mean squared speed in those bands, by Boltzmann's weights. Their kT is set to two fifths of the phonons' energy, so that a parabolic band's current would be carried at that energy.", "For the coupling and the range of masses, a band is taken as a parabola in each direction, which understates α and the polaron's mass where it flattens further out. Where it doesn't reach the phonons' energy, the parabola is fitted where it comes nearest to that, and is rough. In the coupling, a split-off band counts by its Boltzmann factor at 300 K, or is left out if it's over 0.04 eV away and flat in some direction. A polaron's mass is the conductivity mass times the factor that Feynman's whole solution gives for the ellipsoid that best fits its band.", "The remaining notes are on the crystal's structure and ground state.", "Another structure of this formula, one from OQMD in space group R-3m, lies 53 meV per atom below the crystal."]}, "run_times": {"this_property": ["r²SCAN DFPT Γ-point phonons, permittivity and Born charges with their ground state (8 atoms, 128 k-points, further k-points of its own for the field's response): 21 s on 16 vCPUs (Intel Xeon).", "r²SCAN single point with band energies, 2 runs (8 atoms, 75 k-points): 6 s (bands at 11 k-points) and 11 s (bands at 49 k-points) on 4 vCPUs (Intel Xeon).", "r²SCAN single point with band energies (8 atoms, 75 k-points, bands at 169 k-points): 34 s on 4 vCPUs (Intel Xeon).", "Together these used 9.0 vCPU-minutes."]}}